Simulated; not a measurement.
{"formula": "Sc3Rh2In3", "space_group": "P-62m", "property": "relaxed structure and formation energy", "method": {"name": "r²SCAN", "program": "dft", "known_error": "On alloys and other crystals with few anions or none in our tests, it missed measured formation enthalpies by 0.05 eV per atom and volumes by 1.5% on average. Its competing phases and elements may have used any of our builds. Put on one zero, their energies agreed within 0.13 meV per atom in nine of ten, but about one magnetic run in fifty ended in another state."}, "notes": ["A learned potential took the relaxation's first steps, and DFT finished it. No distortion of lower symmetry was looked for, except any that an order of spins or orbitals brings, so the crystal may be unstable against one.", "The hull is built from a list of measured and predicted phases of these elements, in the same method. Most of those were relaxed by a learned potential and then loosely by DFT, which in a few left the potential's cell as it was.", "In our tests the cohesive energies of 22 transition metals missed by 0.4 eV per atom on average, and a compound carries its elements' errors in proportion.", "The states at the Fermi level are averaged over about 0.1 eV.", "The formation energy is relative to hcp Sc (ferromagnetic in r²SCAN, unlike the real metal; the moments lower that metal by about 40 meV per Sc atom), fcc Rh and tetragonal In.", "Our list of phases has no other structure of this formula, so none was compared."], "structure": {"cell": {"a": 7.398, "c": 3.333}, "sites": [["Sc", "3f", 0.4221, 0, 0], ["Rh", "2d", "1/3", "2/3", 0.5], ["In", "3g", 0.7645, 0, 0.5]], "relaxed_in": "r²SCAN", "before_relaxation": {"source": "a calculated one, made by putting other elements into a structure from the Materials Project or the Crystallography Open Database and relaxing it with the learned potential PET-OMat", "space_group": "P-62m", "cell": {"a": 7.493, "c": 3.307}, "sites": [["Sc", "3f", 0.4211, 0, 0], ["Rh", "2d", "1/3", "2/3", 0.5], ["In", "3g", 0.765, 0, 0.5]]}}, "values": {"formation_energy_eV_per_atom": -0.757, "energy_above_hull_meV_per_atom": 22, "cohesive_energy_eV_per_atom": 4.53, "band_gap_eV": 0.0, "states_at_fermi_level_per_eV_per_atom": 0.56, "unenhanced_sommerfeld_coefficient_mJ_per_K2_per_mol_of_atoms": 1.32, "density_g_per_cm3": 7.2, "volume_Å3_per_atom": 19.74, "magnetic_order": "none", "dimensions_of_bonding": 3, "is_polar": false, "nearest_neighbours_Å": {"Sc–Rh": 2.77, "Rh–In": 2.9}, "neighbours": {"Sc": "4 Rh at 2.77 Å, 6 In (2 at 3.03 and 4 at 3.18 Å) and 2 Sc at 3.33 Å", "Rh": "6 Sc at 2.77 Å and 3 In at 2.90 Å", "In": "2 Rh at 2.90 Å, 4 In (2 at 3.02 and 2 at 3.33 Å) and 6 Sc (2 at 3.03 and 4 at 3.18 Å)"}, "shortest_distances_of_other_pairs_Å": {"Rh–Rh": 3.33}, "lowest_mixture_of_other_formulas": [{"formula": "Sc5Rh2In4", "space_group": "Pbam", "share_of_atoms": 0.458, "formation_energy_eV_per_atom": -0.769, "structure_is_from": "the Materials Project"}, {"formula": "Sc3Rh2In4", "space_group": "P-6", "share_of_atoms": 0.375, "formation_energy_eV_per_atom": -0.726, "structure_is_by_analogy": true}, {"formula": "ScRh2In", "space_group": "Fm-3m", "share_of_atoms": 0.167, "formation_energy_eV_per_atom": -0.926, "structure_is_from": "the Materials Project"}], "energy_above_that_mixture_meV_per_atom": 22}, "notes_on_the_results": {"notes": ["The relaxed crystal is itself among the listed phases, one from Alexandria.", "No lower state came from starting with parallel or opposed spins."]}, "run_times": {"relaxation_and_ground_state": ["The learned potential PET-MAD, first guess at the structure, which DFT may not use (8 atoms): 14 s on 4 vCPUs (AMD EPYC).", "r²SCAN single point, 12 runs: from 6 s (8 atoms, 275 k-points, light settings) to 57 s (16 atoms, 198 k-points, spin-polarised, light settings) on 4 vCPUs, summing to 4.1 min.", "r²SCAN relaxation, 2 runs (8 atoms, 5 steps): 14 s (300 k-points) and 30 s (735 k-points) on 4 vCPUs.", "r²SCAN single point with band energies (8 atoms, 324 k-points, bands at 144 k-points): 18 s on 4 vCPUs (AMD EPYC 9R45).", "Together these used 22 vCPU-minutes."]}}